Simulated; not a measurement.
{"formula": "AlN", "space_group": "P6_3mc", "property": "a dopant's or impurity's charge states, levels and formation energy", "of": {"defect": "Se on N's site"}, "series": ["Guests on N's site in AlN (P6_3mc)", "Se on N's site in different crystals"], "results": {"r²SCAN": {"method": {"name": "r²SCAN supercell at one k-point, searched from several starting structures in PBEsol, corrected for its size, and set against HSE06's band edges, with the energies of the states that are stable or nearly so from a larger supercell of 156 atoms", "program": "VASP 6.6.1 for the supercells and the alignment of the band edges, and our DFT code for the host's permittivities, gap in HSE06 and competing phases, with our own scripts for the search, the relaxations and the size correction", "known_error": "As it's run here, 16 levels of single donors were 0.12 eV from measured ones on average, or 39% of their mean depth. It gave no value for 4 more, which may be the harder ones. The tests of the method as it's run here weren't blind: the calculation, and our rules for which values count, were refined after results on those cases had been seen, though nothing was fitted to them. With earlier builds and no larger supercell, a blind test missed our pass mark on 20 donors, whose depths were 0.15 eV from measured ones on average (75% of the mean depth). Formation energies were checked only for 8 interstitial 3d metals in Si, and were 0.43 eV (16%) from measured ones on average, and mostly too low.", "formation_energies": "They are VASP's, all lowered by 0.14 eV, which is our DFT code's difference from it on single points at a charge of +1, each with its own elements. That is because VASP's PAW files here are lighter."}, "values": {"host_band_gap_in_HSE06_eV": 5.6, "stable_charges": [1, 0], "further_charges_may_be_stable": true, "transition_levels": [{"charges": "+1/0", "above_valence_band_eV": null, "below_conduction_band_eV": null}], "formation_energy_with_fermi_level_at_valence_band_top_eV": {"+1": -0.45, "0": null}, "formation_energy_with_fermi_level_in_mid_gap_eV": 2.35, "growth_for_these_energies": {"favours_the_defect": "most", "chemical_potentials_from_elements_at_0_K_eV": {"Se": -1.68, "N": -3.26}, "in_equilibrium_with": ["elemental Al", "solid Al₇Se₁₀ (structure by analogy)"]}}, "bader_charges": {"method": "Bader's partition of r²SCAN's density in our DFT code, on VASP's structures and spins, in units of e. They are usually much smaller than formal charges.", "doubt": "For this defect, or for many in silicon, our DFT code warned of the partition, or left some electrons in basins without a nucleus. So all these charges may be far off.", "by_the_cell's_charge": {"+1": {"guest": -1.68, "atom_that_it_replaces": -2.5, "nearest_neighbours": [{"element": "Al", "count": 4, "mean_charge": 2.48, "in_the_perfect_crystal": 2.5}]}, "−1": {"guest": -1.69, "atom_that_it_replaces": -2.5, "nearest_neighbours": [{"element": "Al", "count": 4, "mean_charge": 2.15, "in_the_perfect_crystal": 2.5}]}}}, "second_code": {"method": "Our DFT code repeated the stable states in r²SCAN as single points on VASP's structures and spins, with its own PAW files and its own energies of the elements. It then searched each for a lower electronic state, with the spin free and the atoms held. The structures, the band edges, any change in a larger supercell and any hydrogen-like estimate are taken from the first calculation, so those aren't checked.", "formation_energy_from_the_elements_in_mid_gap": {"VASP_eV": 4.06, "dft_eV": 3.92, "difference_as_percent": -3.4}, "search_by_charge": {"+1": "It found no state more than 0.05 eV lower.", "−1": "It found no state more than 0.05 eV lower."}}}, "HSE06": {"method": {"name": "HSE06 supercell at one k-point, with the atoms relaxed from where r²SCAN left them after a search in PBEsol, and corrected for its size, with r²SCAN's changes of energy in a larger supercell of 156 atoms", "program": "Our DFT code, after the semilocal runs in VASP 6.6.1, with our own scripts for the search, the relaxations and the size correction", "known_error": "As it's run here, 19 levels of single donors were 0.10 eV from measured ones on average, or 32% of their mean depth. It gave no value for 1 more, which may be the harder ones. The tests of the method as it's run here weren't blind: the calculation, and our rules for which values count, were refined after results on those cases had been seen, though nothing was fitted to them. With an earlier build of VASP, no larger supercell and the atoms held, a blind test missed our pass mark on 20 donors, whose depths were 0.13 eV from measured ones on average (59% of the mean depth)."}, "values": {"host_band_gap_eV": 5.6, "stable_charges": [1, 0], "transition_levels": [{"charges": "+1/0", "above_valence_band_eV": 5.23, "below_conduction_band_eV": 0.37, "doubt": "One of its states may have a widely spread carrier, so it is less sure"}]}}, "DD-RSH-CAM": {"method": {"name": "DD-RSH-CAM supercell at one k-point, with the atoms relaxed from where r²SCAN left them after a search in PBEsol, and corrected for its size, with r²SCAN's changes of energy in a larger supercell of 156 atoms", "program": "Our DFT code, after the semilocal runs in VASP 6.6.1, with our own scripts for the search, the relaxations and the size correction", "known_error": "As it's run here, 20 levels of single donors were 0.15 eV from measured ones on average, or 50% of their mean depth, and mostly too deep. The tests of the method as it's run here weren't blind: the calculation, and our rules for which values count, were refined after results on those cases had been seen, though nothing was fitted to them. With an earlier build of VASP, no larger supercell and the atoms held, a blind test missed our pass mark on 17 donors, whose depths were 0.19 eV from measured ones on average (79% of the mean depth)."}, "values": {"host_band_gap_eV": 6.4, "stable_charges": [1, 0], "further_charges_may_be_stable": true, "transition_levels": [{"charges": "+1/0", "above_valence_band_eV": 5.86, "below_conduction_band_eV": 0.54, "doubt": "One of its states may have a widely spread carrier, so it is less sure"}]}}}, "formation_energy_from_the_elements_in_mid_gap": {"about": "The guest comes from its element at 0 K, and any atom that it replaces returns to its own, so no compound limits their chemical potentials. The Fermi level is in the middle of HSE06's gap, and each method has its own lowest charge there. The elements have r²SCAN's structures and magnetic orders in each method, but for weak moments and moves worth under 0.05 eV, and any change that r²SCAN found in a larger supercell is added in each. Unless it's noted otherwise, the r²SCAN and rev-vdW-DF2 values are VASP's, shifted by our DFT code's difference from it on single points in r²SCAN. The HSE06 value comes from the same code and supercells as its levels, with no dispersion forces. The rev-vdW-DF2 value comes from single points in VASP on r²SCAN's structures and spins, at each charge within 0.5 eV of the lowest in r²SCAN. HSE06's and rev-vdW-DF2's formation energies haven't been checked against measurements.", "r²SCAN": {"program": "VASP, shifted towards our DFT code", "charge": 1, "energy_eV": 3.92}, "HSE06": {"program": "our DFT code", "charge": 1, "energy_eV": 3.67, "by_charge_with_fermi_level_at_valence_band_top_eV": {"+1": 0.87, "0": 6.1}}, "rev-vdW-DF2": {"program": "VASP, shifted towards our DFT code", "charge": 1, "energy_eV": 4.11}, "agreement": {"on_the_sign": "they agree", "spread_eV": 0.44, "spread_as_percent_of_the_mean_size": 11}}, "explaining_quantities": {"about": "These are for the first supercell, and the charges that came out stable, except those whose energy is only an estimate. Each functional relaxes from the last one's structure, and stops once it's predicted to gain under 8 meV more (16 in r²SCAN, after its first step), so distances may be a few hundredths of an Å off its own minimum, or still the last one's. One k-point can split bonds that should be equal, by as much as 6% for a soft centre in a narrow gap, and so a splitting of that size doesn't show a real distortion. A guest's move off its site may be false too. Orbitals are Kohn–Sham ones at the supercell's one k-point, which misses the band edges, and count from that functional's own valence-band top with no correction for the cell's charge, so they aren't transition levels. The nearest atoms needn't all be bonded.", "host_band_edges_on_r²SCAN's_structure_with_the_mean_potentials_aligned": {"r²SCAN": {"valence_band_top_eV": 0.0, "conduction_band_bottom_eV": 4.91}, "HSE06": {"valence_band_top_eV": -0.65, "conduction_band_bottom_eV": 4.95}}, "host_static_permittivity_in_r²SCAN_principal_values": [7.8, 7.8, 9.2], "r²SCAN": {"moments_and_shares": "within VASP's atomic spheres", "nearest_atoms_of_the_replaced_atom_Å": {"Al": [1.89, 1.89, 1.89, 1.9]}, "by_charge": {"+1": {"no_atom_moved_in_this_functional": true, "nearest_atoms_Å": {"Al": [2.27, 2.28, 2.28, 2.33]}, "guest_off_its_site_Å": 0.08, "largest_move_of_a_host_atom_Å": 0.51, "the_cell's_moment_μB": 0, "highest_filled_orbital": {"eV": -0.08, "percent_on_the_guest": 14}, "lowest_empty_orbital": {"eV": 5.51, "percent_on_the_guest": 0}}, "-1": {"is_settled": false, "nearest_atoms_Å": {"Al": [2.26, 2.27, 2.33, 2.41]}, "guest_off_its_site_Å": 0.13, "largest_move_of_a_host_atom_Å": 0.64, "the_cell's_moment_μB": 0, "highest_filled_orbital": {"eV": 4.08, "percent_on_the_guest": 0}, "lowest_empty_orbital": {"eV": 5.76, "percent_on_the_guest": 1}}}}, "HSE06": {"moments_and_shares": "Hirshfeld's and Voronoi's, in our DFT code", "nearest_atoms_of_the_replaced_atom_Å": {"Al": [1.89, 1.89, 1.89, 1.9]}, "by_charge": {"+1": {"no_atom_moved_in_this_functional": true, "nearest_atoms_Å": {"Al": [2.27, 2.28, 2.28, 2.33]}, "guest_off_its_site_Å": 0.08, "largest_move_of_a_host_atom_Å": 0.51, "the_cell's_moment_μB": 0, "highest_filled_orbital": {"eV": -0.07, "percent_on_the_guest": 14}, "lowest_empty_orbital": {"eV": 6.21, "percent_on_the_guest": 0}}, "0": {"nearest_atoms_Å": {"Al": [2.28, 2.28, 2.33, 2.36]}, "guest_off_its_site_Å": 0.11, "largest_move_of_a_host_atom_Å": 0.56, "the_cell's_moment_μB": 1, "moment_on_the_guest_μB": 0.0, "highest_filled_orbital": {"eV": 4.2, "percent_on_the_guest": 0}, "lowest_empty_orbital": {"eV": 6.25, "percent_on_the_guest": 0}}}}, "DD-RSH-CAM": {"moments_and_shares": "Hirshfeld's and Voronoi's, in our DFT code", "nearest_atoms_of_the_replaced_atom_Å": {"Al": [1.89, 1.89, 1.89, 1.9]}, "by_charge": {"+1": {"nearest_atoms_Å": {"Al": [2.27, 2.27, 2.27, 2.34]}, "guest_off_its_site_Å": 0.07, "largest_move_of_a_host_atom_Å": 0.52, "the_cell's_moment_μB": 0, "highest_filled_orbital": {"eV": -0.05}, "lowest_empty_orbital": {"eV": 7.15, "percent_on_the_guest": 0}}, "0": {"nearest_atoms_Å": {"Al": [2.28, 2.28, 2.33, 2.36]}, "guest_off_its_site_Å": 0.11, "largest_move_of_a_host_atom_Å": 0.56, "the_cell's_moment_μB": 1, "moment_on_the_guest_μB": 0.0, "highest_filled_orbital": {"eV": 4.41, "percent_on_the_guest": 0}, "lowest_empty_orbital": {"eV": 7.18, "percent_on_the_guest": 0}}, "-1": {"is_settled": false, "nearest_atoms_Å": {"Al": [2.28, 2.29, 2.34, 2.41]}, "guest_off_its_site_Å": 0.13, "largest_move_of_a_host_atom_Å": 0.64, "the_cell's_moment_μB": 0, "highest_filled_orbital": {"eV": 4.51, "percent_on_the_guest": 0}, "lowest_empty_orbital": {"eV": 7.36, "percent_on_the_guest": 1}}}}}, "structure": {"host": {"relaxed_in": "r²SCAN", "relaxed_by": "our DFT code", "cell": {"a": 3.107, "c": 4.979}, "sites": [["Al", "2b", "1/3", "2/3", 0], ["N", "2b", "1/3", "2/3", 0.3816]], "starting_structure": "a measured one from the Crystallography Open Database"}, "defect_in_r²SCAN": {"supercell_vectors_Å": [[7.768, 2.691, -4.979], [-1.554, 8.072, -4.979], [7.768, 2.691, 4.979]], "the_16_nearest_atoms_from_the_guest_by_charge_Å": {"+1": [["Al", -0.01, 2.13, 0.81], ["Al", -1.85, -1.05, 0.81], ["Al", 1.84, -1.06, 0.81], ["Al", 0.0, 0.0, -2.33], ["N", 1.6, -0.92, -2.5], ["N", -1.61, -0.92, -2.5], ["N", -0.01, 1.85, -2.5], ["Al", -0.01, 0.01, 3.16], ["N", -1.59, -2.73, 0.08], ["N", 1.57, 2.74, 0.08], ["N", 1.59, -2.74, 0.08], ["N", 3.17, -0.01, 0.08], ["N", -3.19, 0.0, 0.08], ["N", -1.59, 2.76, 0.08], ["N", 1.58, -0.91, 2.65], ["N", -1.6, -0.91, 2.65]], "-1, not settled": [["Al", 1.83, -1.14, 0.69], ["Al", -1.8, -1.16, 0.75], ["Al", 0.01, -0.11, -2.33], ["Al", 0.01, 2.27, 0.82], ["N", 1.69, 2.55, -0.08], ["N", -1.66, 2.56, -0.08], ["N", 0.01, 1.72, -2.59], ["Al", 0.01, -0.14, 3.12], ["N", -0.01, 1.65, 2.67], ["N", 1.6, -1.02, 2.53], ["N", -1.6, -1.03, -2.53], ["N", -3.17, -0.14, 0.02], ["N", 1.61, -1.03, -2.54], ["N", -1.57, -1.05, 2.59], ["N", 3.23, -0.15, 0.02], ["N", 1.59, -2.85, 0.03]]}}}, "notes": {"on all the methods": ["Charges from +1 to −1 were calculated, in a supercell of 64 atoms whose images lie 9.6 Å apart. There, at one mean-value k-point, away from Γ, VASP relaxed 24 defect structures with PBEsol, and then, with r²SCAN, the best at each charge that the defect held. A relaxation stops, often at its first step in the second functional, once it is predicted to gain under 4 meV more in the first or 8 meV in the second (16 after its first step), and that gain is counted. One that runs out of steps may have up to 50 meV left. The size correction (after Kumagai and Oba) uses a static permittivity of 7.8 to 9.2 by axis. Of the structures in PBEsol, 12 began from random distortions, at charges of +1, 0 and −1. Where PBEsol left other forms near the best there, the lowest few were relaxed in r²SCAN too. That stage found no clearly lower state that is counted.", "Only the nearest neighbours are listed, so longer bonds may be left out.", "Every value leaves out spin–orbit coupling, which in r²SCAN hardly changes the host's gap.", "The host was relaxed with its symmetry kept. On a coarser k-mesh that both codes took, VASP's gap with the supercell's PAW files differs from our DFT code's in HSE06 by −0.013 eV (−0.2%), and in DD-RSH-CAM by −0.056 eV (−0.9%). The conduction-band bottom is set by our DFT code's gap, so depths below it from VASP's cells would change by as much against VASP's own.", "DD-RSH-CAM's share of exact exchange comes from the electronic permittivity in r²SCAN, and wasn't made self-consistent. Fitted to the screening in the random-phase approximation on r²SCAN's bands, its inverse range is 1.43 Å⁻¹.", "The search can still miss a lower structure. In 91 settled defects of a random sample, twelve further random starting structures at each charge that they held lowered the least energy at some Fermi level by over 0.1 eV in 11, in r²SCAN's first supercell. The median of those falls was 0.4 eV (17% of the gap), and the largest 1.9 eV. Counting unstable charges too, 27 of 424 states fell by over 0.1 eV. This record's values include no such further random structures.", "To scale any error here, 0.1 eV is 1.8% of this crystal's gap in HSE06. The tests and other runs of ours that the methods' notes cite mostly used earlier builds of the programs."], "on r²SCAN": ["Aligned by the mean electrostatic potential, HSE06's valence-band top lies 0.65 eV below r²SCAN's, and its conduction-band bottom 0.04 eV above r²SCAN's, whose gap is 4.91 eV with the supercell's settings. Unless it is said below, a deep level stays put while those edges move, so its depth changes by that edge's shift.", "With r²SCAN, VASP also relaxed the states that are stable or nearly so in a larger supercell, of 156 atoms whose images lie 12.3 Å apart, and corrected them likewise. That changed their energies by −0.13 eV at +1 and +0.07 eV at −1. The results include those changes, while the structures are the first cell's. Any other charge takes the change of the nearest one that was repeated. Counting from the valence-band top, the first cell alone gave (+1/−1) unsettled at 5.43 eV. A still larger cell might move the formation energy by up to as much again, either way.", "The level (+1/0) isn't settled: at a charge of 0, the search for a trapped electron found, as its lowest, one that has at most a quarter of its orbital on any one atom, and whose depth this method can't give. Such a carrier can still be a small polaron that one atom shares with its neighbours. By r²SCAN or r²SCAN+rVV10, with the self-interaction taken out, most that we examined had over two thirds of their orbital on seven atoms. Whatever that state's energy, the charges +1 and −1 cross 5.54 eV above the valence-band top and 0.06 eV below the conduction-band bottom, so the donor level is at least that deep.", "At a charge of +1, it has 4 Al at 2.27 to 2.33 Å, where N had 4 Al at 1.89 Å. At a charge of −1, it has 4 Al at 2.26 to 2.41 Å, where N had 4 Al at 1.89 Å.", "These further numbers aren't settled. A state at a charge of 0 isn't counted, since a carrier might trap itself more deeply. If it is counted, then by r²SCAN's own states, at +1, 0 and −1, (+1/0) lies 0.35 eV below the conduction-band bottom. At a charge of 0 the search for a trapped electron found one that is bound by 0.84 eV, but only 19% of it lies on its leading atom. The distortion that traps the electron costs 1.51 eV, so that its light would peak at 3.24 eV.", "Whether a charge more negative than 0 is stable isn't known, since that turns on an energy that this method can't give.", "These numbers aren't settled, and are only for information. With the Fermi level at the valence-band top, the formation energy came out at 5.08 eV or less at a charge of 0 and 10.62 eV at −1. A bound isn't a run's energy, but that of the next charge with a weakly bound carrier added.", "N₂ is taken as no richer than at 1000 K and 1 bar, and all else is at 0 K. With the Fermi level less than 0.45 eV above the valence-band top its energy is below zero, so it would form until it had pushed the Fermi level back.", "The supercell's shape and volume were held, and the strain around this Se reaches its images, so the formation energies may be too high or too low.", "HSE06 often makes so wide a gap too narrow, by a few tenths of an eV or, in the widest, by over 2 eV, so levels may lie further from one edge or both than is given, and one just inside the true gap may be missed. The edges' error also passes into the formation energies of charged states, and of those with a shallow or localised carrier.", "The chemical potentials rest on energies at 0 K in r²SCAN, by our DFT code, of the elements, the host and any competing phases, each relaxed within its symmetry and searched for lower magnetic states in small cells. Those phases were picked from lists of known and predicted crystals by earlier calculations and learned potentials' estimates, so one may have been missed. Unmeasured cells that seem to be only the host with a little of the guest weren't counted.", "The potentials depend on a compound of which our lists have no measured structure. If it isn't really so stable, the defect would usually cost less."], "on HSE06": ["Our DFT code then relaxed the perfect cell and three of the defect's structures in HSE06, on the same lattice. The perfect cell's atoms hardly moved. The valence-band top and the gap of 5.60 eV are HSE06's by our DFT code for the crystal's own cell, whose atoms were relaxed likewise, but on a k-mesh and with its symmetry kept. That hardly changed the gap.", "A carrier that is widely spread in r²SCAN isn't shown to be localised in the hybrid. Such an electron's level is less sure.", "At each structure's end our DFT code searched for a lower electronic state, with the net spin free. The atoms were held in that search, so it can miss a state that is lower only once they have moved. For the states that count it found none more than 0.03 eV lower.", "With r²SCAN, VASP also relaxed the states that are stable or nearly so in a larger supercell, of 156 atoms whose images lie 12.3 Å apart, and corrected them likewise. That changed their energies by −0.13 eV at +1 and +0.07 eV at −1. HSE06 wasn't run in that cell, and its energies at those charges are given the same changes. Any other charge takes the change of the nearest one that was repeated.", "As the Fermi level rises through the gap, the defect's charge goes from +1 to 0. (+1/0) lies 5.23 eV above the valence-band top and 0.37 eV below the conduction-band bottom. No negative state was found to be stable in the gap (though the crossing (0/−1) lies only 0.03 eV inside the conduction band).", "Counting from the valence-band top, the study from r²SCAN's energies, in the same gap, has (+1/0) not settled; (0/−1) not settled. Not all of that study's levels are settled.", "At a charge of +1, it has 4 Al at 2.27 to 2.33 Å, where N had 4 Al at 1.89 Å. At a charge of 0, with one unpaired electron and 46% of the atoms' spin on three Al, it has 4 Al at 2.28 to 2.36 Å, where N had 4 Al at 1.89 Å.", "The defect's own relaxation in HSE06 gained 0.00 eV at +1, 0.01 eV at 0 and 0.01 eV at −1. At a charge of 0 the hybrid started from a structure that may spread the electron too far in so polar a crystal, so its level may be deeper.", "The following capture's numbers are only for information, and aren't settled, since a carrier has a wide orbital, which so small a cell confines. At a charge of 0 the defect can capture a hole from the valence-band top, which frees 5.23 eV. The atoms then move, by 1.9 amu^½ Å in mass-weighted distance, and give 1.27 eV to phonons, so the emission peaks at 3.95 eV. Of that relaxation, 0.21 eV is the correction for the cell's size, mostly for the ions' polarisation beyond it. The motion and its forces are only those within the cell. By the forces that set off that motion, the phonons' mean energy is 78 meV, and so the Huang–Rhys factor is 16. That makes the band 0.74 eV wide at half its height in the cold, and 0.78 eV at 300 K. The two states' parabolas cross 3.1 eV up, which is the classical barrier to capture without light. Any error in HSE06's gap passes into these energies.", "HSE06 often makes so wide a gap too narrow, by a few tenths of an eV or, in the widest, by over 2 eV, so levels may lie further from one edge or both than is given, and one just inside the true gap may be missed."], "on DD-RSH-CAM": ["Our DFT code then relaxed the perfect cell and three of the defect's structures in DD-RSH-CAM, on the same lattice. The perfect cell's atoms hardly moved. The valence-band top and the gap of 6.40 eV are DD-RSH-CAM's by our DFT code for the crystal's own cell, whose atoms were relaxed likewise, but on a k-mesh and with its symmetry kept. That hardly changed the gap. DD-RSH-CAM's share of exact exchange falls from 100% at short range to 24% at long range, which is the inverse of the crystal's electronic permittivity, and is half way between at 0.3 Å.", "A carrier that is widely spread in r²SCAN isn't shown to be localised in the hybrid. Such an electron's level is less sure.", "A charge of −1 isn't counted, since its last carriers may belong to the host, and stay near the defect only in so small a cell. But it may be a real state of the defect.", "At each structure's end our DFT code searched for a lower electronic state, with the net spin free. The atoms were held in that search, so it can miss a state that is lower only once they have moved. For the states that count it found none more than 0.03 eV lower.", "With r²SCAN, VASP also relaxed the states that are stable or nearly so in a larger supercell, of 156 atoms whose images lie 12.3 Å apart, and corrected them likewise. That changed their energies by −0.13 eV at +1 and +0.07 eV at −1. DD-RSH-CAM wasn't run in that cell, and its energies at those charges are given the same changes. Any other charge takes the change of the nearest one that was repeated.", "As the Fermi level rises through the gap, the defect's charge seems to go from +1 to 0, then −1. (+1/0) lies 5.86 eV above the valence-band top and 0.54 eV below the conduction-band bottom. (0/−1) isn't settled, and came out 6.28 eV above the valence-band top and 0.11 eV below the conduction-band bottom.", "Counting from the valence-band top, the study from r²SCAN's energies, in HSE06's gap of 5.6 eV, has (+1/0) not settled; (0/−1) not settled. Not all of that study's levels are settled.", "At a charge of +1, it has 4 Al at 2.27 to 2.34 Å, where N had 4 Al at 1.89 Å. At a charge of 0, with one unpaired electron and 46% of the atoms' spin on three Al, it has 4 Al at 2.28 to 2.36 Å, where N had 4 Al at 1.89 Å. At a charge of −1, it has 4 Al at 2.28 to 2.41 Å, where N had 4 Al at 1.89 Å.", "The defect's own relaxation in DD-RSH-CAM gained 0.01 eV at +1, 0.01 eV at 0 and 0.01 eV at −1. At a charge of 0 the hybrid started from a structure that may spread the electron too far in so polar a crystal, so its level may be deeper.", "The following capture's numbers are only for information, and aren't settled, since a carrier has a wide orbital, which so small a cell confines. At a charge of 0 the defect can capture a hole from the valence-band top, which frees 5.86 eV. The atoms then move, by 1.8 amu^½ Å in mass-weighted distance, and give 1.29 eV to phonons, so the emission peaks at 4.56 eV. Of that relaxation, 0.21 eV is the correction for the cell's size, mostly for the ions' polarisation beyond it. The motion and its forces are only those within the cell. By the forces that set off that motion, the phonons' mean energy is 80 meV, and so the Huang–Rhys factor is 16. That makes the band 0.76 eV wide at half its height in the cold, and 0.79 eV at 300 K. The two states' parabolas cross 4.0 eV up, which is the classical barrier to capture without light. Any error in DD-RSH-CAM's gap passes into these energies."]}, "run_times": ["HSE06 single point, with a search for lower states, in our DFT code, 2 runs (64 atoms): 73 to 76 s each on 8 vCPUs (AMD EPYC).", "HSE06 relaxation, with a search for lower states, in our DFT code, 4 runs (64 atoms): 37 to 210 s each on 8 vCPUs (AMD EPYC).", "HSE06 band edges of the host in our DFT code, 2 runs (4 atoms): 5 to 7 s each on 16 vCPUs (AMD EPYC, Intel Xeon).", "HSE06 relaxation of the host's own cell in our DFT code (4 atoms): 16 s on 8 vCPUs (Intel Xeon).", "DD-RSH-CAM single point, with a search for lower states, in our DFT code, 2 runs (64 atoms): 102 to 127 s each on 8 vCPUs (AMD EPYC).", "DD-RSH-CAM relaxation, with a search for lower states, in our DFT code, 4 runs (64 atoms): 60 to 703 s each on 8 vCPUs (AMD EPYC).", "DD-RSH-CAM band edges of the host in our DFT code (4 atoms): 6 s on 16 vCPUs (AMD EPYC).", "DD-RSH-CAM relaxation of the host's own cell in our DFT code (4 atoms): 20 s on 8 vCPUs (Intel Xeon).", "HSE06 single point of a reference in our DFT code, 2 runs (2 to 3 atoms): 8 to 26 s each on 8 vCPUs (AMD EPYC).", "r²SCAN single point, with a search for lower states, in our DFT code, 3 runs (64 atoms): 32 to 42 s each on 8 vCPUs (AMD EPYC).", "r²SCAN single point of a reference in our DFT code, 2 runs (2 to 3 atoms): 3 to 4 s each on 8 vCPUs (AMD EPYC)."]}